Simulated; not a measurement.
{"formula": "CsNpSn2Br8", "space_group": "P-1", "property": "refractive index and optical absorption", "method": {"name": "r²SCAN+rVV10 by independent particles, moved to HSE06's gap, without excitons, local fields, phonons or spin–orbit coupling", "program": "dft", "known_error": "We have no test on magnets, and in our tests on 54 other crystals with direct gaps over 1.2 eV, it missed the refractive index measured below the gap by 3% on average."}, "notes": ["In a magnet one shift for all transitions is crude, and those within an ion's own shell, which colour many such crystals, are missing. With Np, spin–orbit coupling could lower the edge by anything from almost nothing to about 1.2 eV, and no value from this spectrum is corrected for that. If p, d or f levels of Np form a band edge, spin–orbit coupling mixes them, which can brighten a weak or forbidden transition, though not one that parity forbids, and can shrink the spread between polarisations. r²SCAN+rVV10 misplaces the f levels of Np, so the transitions from or to them are unreliable.", "Spin–orbit coupling, which is left out, splits a partly filled f shell, and may change the gap and this spectrum markedly.", "The onsets share the error of HSE06's gap. We have no test on such magnets, and in our tests on four magnetic dioxides of actinides HSE06 missed the measured gap by 0.3 eV on average.", "Coordinates of k are in the reciprocal axes of the conventional cell.", "The remaining notes are on the crystal's structure and ground state.", "A partly filled 5f shell has several states in r²SCAN, and a calculation can end in one that is up to 0.1 eV per atom above the lowest, with another gap and another ranking of the magnetic orders.", "The ground state's moments on neptunium are the spins alone, without the orbital moments that spin–orbit coupling brings. The real moments on neptunium, and their order, may be quite different, or they may vanish.", "r²SCAN puts the filled 5f levels of neptunium too high and the empty ones too low, so the real gap may be much wider than r²SCAN's, as it was by 1.5 to 2 eV in our tests of three dioxides.", "With spin–orbit coupling a gap in r²SCAN+rVV10 is usually too narrow, so it needn't be nearer the real one than the gap without.", "r²SCAN+rVV10 can choose the wrong magnetic order, or give one to a crystal that really has none."], "caution": "The crystal's structure or ground state is in some doubt; see the notes after the results.", "structure": {"cell": {"a": 6.697, "b": 6.872, "c": 9.863, "alpha": 80.19, "beta": 82.9, "gamma": 89.77}, "sites": [["Cs", "1a", 0, 0, 0], ["Np", "1b", 0, 0, 0.5], ["Sn", "2i", 0.5064, 0.5259, 0.2427], ["Br", "2i", 0.2525, 0.3566, 0.4794], ["Br", "2i", 0.2739, 0.8861, 0.2817], ["Br", "2i", 0.256, 0.8388, 0.7036], ["Br", "2i", 0.233, 0.4467, 0.0825]], "relaxed_in": "r²SCAN+rVV10", "starting_structure": "a calculated one from the Alexandria database"}, "values": {"refractive_index_at_long_wavelengths": 1.98, "electronic_permittivity": 3.9, "refractive_index_at_589_nm": 2.05, "refractive_index_at_589_nm_by_polarisation": {"at 37° from b": 1.98, "at 4° from c": 2.05, "at 37° from a": 2.13}, "birefringence_at_long_wavelengths": 0.114, "birefringence_at_589_nm": 0.142, "abbe_number": 16, "onset_of_direct_absorption_at_1_per_μm_eV": 3.12, "onset_above_band_gap_eV": 0.15, "onset_of_direct_absorption_at_10_per_μm_eV": 4.6, "direct_absorption_at_589_nm_per_μm": 0, "efficiency_of_an_ideal_solar_cell_0.5_μm_thick_by_direct_absorption_percent": 3.3}, "ground_state": {"method": "r²SCAN+rVV10", "program": "dft", "energy_above_hull_meV_per_atom": 91, "magnetic_order": "ferromagnetic", "kind_of_order_is_decided_in_this_method": false}, "notes_on_the_results": {"notes": ["Every transition is moved up by 1.19 eV, which makes the least direct gap 3.06 eV, as in HSE06. The band gap in HSE06 is 2.97 eV, and without phonons nothing is absorbed between the two.", "The transition across r²SCAN+rVV10's least direct gap, at the zone-boundary point k = (0.5, 0, 0), is forbidden or nearly so: its Kane energy 2|p|²/m is under 0.01 eV. The first transition at that point whose mean Kane energy is 1 eV or more lies 1.88 eV higher.", "Some polarisation reaches 1 per μm at 3.07 eV, and at 3.64 eV all of them do, a spread of 0.57 eV. The first polarisation lies at 35° from a and the last at 17° from c, 88° apart.", "Up to 10 eV, the mean ε₂, smoothed by 0.1 eV, has peaks of 0.81 at 3.7 eV and 4.6 at 7.2 eV.", "Sunlight (AM1.5G) offers 2.0 mA/cm² above the band gap of 2.97 eV, of which a film 500 nm thick on a mirror, with no reflection at its front, absorbs 1.3 by direct transitions. With only the radiative loss of a perfect absorber with that gap, a film's efficiency would be 3.3%.", "The remaining notes are on the crystal's structure and ground state.", "The crystal's relaxation moved far from the starting structure.", "The magnetic order is undecided, since the lowest states are too close to rank with confidence."]}, "run_times": {"this_property": ["HSE06 single point with band energies, 2 runs (12 atoms, 18 k-points, bands at 9 k-points, spin-polarised): 13 to 15 min each on 16 vCPUs (Intel Xeon).", "PBEsol+U single point, 2 runs (12 atoms, 8 k-points, spin-polarised): 20 to 55 s each on 4 vCPUs (Intel Xeon).", "PBEsol+U search for the lowest filling of the orbitals (12 atoms, 8 k-points, spin-polarised, light settings): 38 s on 4 vCPUs (Intel Xeon).", "r²SCAN+rVV10 single point with independent-particle optics, 2 runs (12 atoms, 96 k-points, spin-polarised): 4.0 min (1 k-point for the optics, 38 empty bands) and 22 min (87 empty bands, k·p interpolation between the k-points) on 16 vCPUs (Intel Xeon).", "Together these used 14 vCPU-hours."]}}